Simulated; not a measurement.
{"formula": "Ce4OS6", "space_group": "P6_3mc", "property": "relaxed structure and formation energy", "method": {"name": "r²SCAN", "program": "dft", "known_error": "On compounds other than oxides and halides in our tests, it missed measured formation enthalpies by 0.06 eV per atom and volumes by 1.6% on average. Its competing phases and elements may have used any of our builds. Put on one zero, their energies agreed within 0.13 meV per atom in nine of ten, but about one magnetic run in fifty ended in another state."}, "notes": ["A learned potential took the relaxation's first steps, and DFT finished it. No distortion of lower symmetry was looked for, except any that an order of spins or orbitals brings, so the crystal may be unstable against one.", "The hull is built from a list of measured and predicted phases of these elements, in the same method. Most of those were relaxed by a learned potential and then loosely by DFT, which in a few left the potential's cell as it was.", "The states at the Fermi level are averaged over about 0.1 eV.", "A label such as Ce1 counts that element's sites, in the structure's order.", "The formation energy is relative to fcc Ce, O₂ molecules and orthorhombic S₈.", "Our list of phases has no other structure of this formula, so none was compared.", "r²SCAN leaves the 4f electron of trivalent Ce at the Fermi level, which can make an insulator a metal. A partly filled 4f shell has several states in r²SCAN, and a calculation can end in one that is up to 0.1 eV per atom above the lowest.", "r²SCAN can give a metal moments that are too large, or that the real one lacks, and can choose the wrong order.", "The moment on Ce is the spin alone, without the orbital moment, which opposes the spin and is usually larger."], "caution": "Some of these results are doubtful; see the notes after them.", "values": {"formation_energy_eV_per_atom": -2.472, "energy_above_hull_meV_per_atom": 12, "cohesive_energy_eV_per_atom": 5.79, "band_gap_eV": 0.0, "states_at_fermi_level_per_eV_per_atom": 1.32, "unenhanced_sommerfeld_coefficient_mJ_per_K2_per_mol_of_atoms": 3.11, "density_g_per_cm3": 5.26, "volume_Å3_per_atom": 22.07, "magnetic_order": "ferromagnetic", "kind_of_order_is_decided_in_this_method": false, "net_moment_μB_per_formula_unit": 2.0, "dimensions_of_bonding": 3, "is_polar": true, "nearest_neighbours_Å": {"Ce–O": 2.36, "Ce–S": 2.78}, "neighbours": {"Ce1": "1 O at 2.36 Å and 9 S (3 at 2.79, 3 at 3.08 and 3 at 3.51 Å)", "Ce2": "1 O at 2.36 Å and 7 S (3 at 2.78, 2 at 2.89 and 2 at 3.18 Å)", "O": "4 Ce at 2.36 Å", "S1": "4 Ce (3 at 2.78 and 1 at 3.08 Å)", "S2": "6 Ce at 2.79 to 3.51 Å"}, "shortest_distances_of_other_pairs_Å": {"Ce–Ce": 3.83}, "lowest_mixture_of_other_formulas": [{"formula": "Ce3S5", "space_group": "Pnma", "share_of_atoms": 0.727, "formation_energy_eV_per_atom": -2.314, "structure_is_by_analogy": true}, {"formula": "CeOS", "space_group": "P4/nmm", "share_of_atoms": 0.273, "formation_energy_eV_per_atom": -2.938, "structure_is_by_analogy": true}], "energy_above_that_mixture_meV_per_atom": 12}, "structure": {"cell": {"a": 9.038, "c": 6.862}, "sites": [["Ce", "2b", "1/3", "2/3", 0], ["Ce", "6c", 0.1905, 0.8095, 0.4538], ["O", "2b", "1/3", "2/3", 0.3434], ["S", "6c", 0.1389, 0.8611, 0.0666], ["S", "6c", 0.4671, 0.5329, 0.7316]], "relaxed_in": "r²SCAN", "before_relaxation": {"source": "a calculated one from the Alexandria database", "space_group": "P6_3mc", "cell": {"a": 9.012, "c": 6.869}, "sites": [["Ce", "2b", "1/3", "2/3", 0], ["Ce", "6c", 0.1908, 0.8092, 0.4545], ["O", "2b", "1/3", "2/3", 0.3447], ["S", "6c", 0.1392, 0.8608, 0.0673], ["S", "6c", 0.4674, 0.5326, 0.7328]]}}, "notes_on_the_results": {"notes": ["Through its 1 O and 9 S, Ce1 shares faces with 9 Ce, edges with 3 Ce, and corners with 6 Ce. Through its 1 O and 7 S, Ce2 shares faces with 5 Ce, edges with 5 Ce, and corners with 6 Ce.", "The relaxed crystal is itself among the listed phases, one from Alexandria.", "The magnetic order is undecided, since the runs disagree on how the lowest states rank."]}, "run_times": {"relaxation_and_ground_state": ["The learned potential PET-MAD, first guess at the structure, which DFT may not use (22 atoms): 14 s on 4 vCPUs (Intel Xeon).", "r²SCAN single point, 2 runs (22 atoms, 36 k-points, spin-polarised): 5.3 min (light settings) and 7.8 min on 4 vCPUs (AMD EPYC).", "r²SCAN single point, 10 runs (spin-polarised): from 99 s (22 atoms, 80 k-points, light settings) to 59 min (44 atoms, 48 k-points, light settings) on 16 vCPUs (AMD EPYC), summing to 1.7 h.", "r²SCAN single point, 6 runs (spin-polarised): from 16 min (22 atoms, 252 k-points) to 2.6 h (44 atoms, 96 k-points) on 32 vCPUs, summing to 8.3 h.", "r²SCAN relaxation, 5 runs (22 atoms, spin-polarised): from 8.2 min (150 k-points, 7 steps) to 84 min (80 k-points, 16 steps) on 16 vCPUs (AMD EPYC), summing to 2.9 h.", "r²SCAN relaxation, 9 runs (spin-polarised): from 28 min (22 atoms, 192 k-points, 5 steps) to 4.7 h (44 atoms, 96 k-points, 7 steps) on 32 vCPUs, summing to 12 h.", "r²SCAN single point, 3 runs (22 atoms, light settings): from 18 s (80 k-points) to 54 s (36 k-points, spin-polarised) on 4 vCPUs (AMD EPYC), summing to 2.1 min.", "r²SCAN single point, 29 runs (spin-polarised): from 11 s (22 atoms, 80 k-points, light settings) to 11 min (44 atoms, 144 k-points) on 16 vCPUs, summing to 55 min.", "r²SCAN single point, with its SCF unconverged, 2 runs (44 atoms, 48 k-points, spin-polarised, light settings): 8.1 min to 1.8 h each on 16 vCPUs (AMD EPYC).", "r²SCAN single point, with its SCF unconverged (44 atoms, 96 k-points, spin-polarised): 2.2 h on 32 vCPUs (AMD EPYC).", "r²SCAN relaxation, 5 runs (spin-polarised): from 1.8 min (22 atoms, 96 k-points, 5 steps) to 5.5 min (22 atoms, 96 k-points, 6 steps) on 16 vCPUs, summing to 15 min.", "r²SCAN relaxation, with its SCF unconverged (22 atoms, 192 k-points, spin-polarised): 11 min on 16 vCPUs (AMD EPYC).", "r²SCAN single point with band energies, 2 runs (22 atoms, 288 k-points, spin-polarised): 11 min (bands at 24 k-points) and 20 min (bands at 68 k-points) on 16 vCPUs.", "Together these used 849 vCPU-hours."]}}